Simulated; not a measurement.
{"formula": "Cs3RbAg2F9", "space_group": "P-3m1", "property": "refractive index and optical absorption", "method": {"name": "r²SCAN by independent particles, moved to HSE06's gap, without excitons, local fields, phonons or spin–orbit coupling", "program": "dft", "known_error": "We have no test on magnets, and in our tests on 54 other crystals with direct gaps over 1.2 eV, it missed the refractive index measured below the gap by 3% on average."}, "notes": ["In a magnet one shift for all transitions is crude, and those within an ion's own shell, which colour many such crystals, are missing. Its magnetic order, with its orbitals, has less symmetry than the given structure, and so adds to any difference between polarisations. Domains, or warmth, would average that part out.", "The onsets share the error of HSE06's gap. We have no test on such magnets, and in our tests on 44 magnetic insulators of 3d metals HSE06 missed the measured gap by 0.7 eV on average.", "The remaining notes are on the crystal's structure and ground state.", "r²SCAN can choose the wrong magnetic order, or give one to a crystal that really has none."], "caution": "Some of these results are doubtful; see the notes after them.", "structure": {"cell": {"a": 6.437, "c": 8.108}, "sites": [["Cs", "1a", 0, 0, 0], ["Cs", "2d", "1/3", "2/3", 0.3345], ["Rb", "1b", 0, 0, 0.5], ["Ag", "2d", "1/3", "2/3", 0.8575], ["F", "3e", 0.5, 0, 0], ["F", "6i", 0.1812, 0.8188, 0.7047]], "relaxed_in": "r²SCAN", "starting_structure": "a calculated one from the Alexandria database"}, "values": {"refractive_index_at_long_wavelengths": 2.49, "electronic_permittivity": 6.38, "refractive_index_at_589_nm": 2.12, "refractive_index_at_589_nm_by_polarisation": {"across c": 1.41, "along c": 3.64}, "birefringence_at_long_wavelengths": 0.868, "birefringence_at_589_nm": 3.108, "abbe_number": null, "onset_of_direct_absorption_at_1_per_μm_eV": 1.08, "onset_above_band_gap_eV": 0.05, "onset_of_direct_absorption_at_10_per_μm_eV": 1.15, "direct_absorption_at_589_nm_per_μm": 47, "efficiency_of_an_ideal_solar_cell_0.5_μm_thick_by_direct_absorption_percent": 26.8}, "ground_state": {"method": "r²SCAN", "program": "dft", "energy_above_hull_meV_per_atom": 24, "magnetic_order": "antiferromagnetic"}, "notes_on_the_results": {"notes": ["Every transition is moved up by 0.51 eV, which makes the least direct gap 1.08 eV, as in HSE06. The band gap in HSE06 is 1.02 eV, and without phonons nothing is absorbed between the two.", "The transition across r²SCAN's least direct gap is weak: its Kane energy 2|p|²/m is 0.03 eV, as a mean over polarisations (0.04 across c and 0.00 along c). No transition at that point up to 3.0 eV higher has a mean Kane energy of 1 eV. But absorption is strong just above that gap, so the transition across the least direct gap doesn't describe the edge.", "Up to 8 eV, the mean ε₂, smoothed by 0.1 eV, has peaks of 15 at 1.3 eV, 8.3 at 2.1 eV and 2.0 at 4.7 eV.", "Light of 589 nm lies above the direct gap, so the index there is the real part of a complex one, which we haven't tested and which can change fast with the wavelength. The mean index doesn't rise from 656 nm to 486, where it is 2.37 and 0.03, so it has no Abbe number.", "The mean indices, the absorption, its onsets and the efficiency are from n and k averaged over the three principal polarisations, whose permittivities are the eigenvalues of the complex tensor. The electronic permittivity is the mean of those eigenvalues in the static limit, and so needn't be the mean index squared. At 589 nm the three polarisations have indices of 1.06, 1.14 and 4.17, and coefficients 4πk/λ of 34, 61 and 45 per μm. The calculated state has less symmetry than the space group, so the principal polarisations aren't those that the space group singles out, and this spectrum is that of one domain. A figure across c is from ε averaged over that plane. Where the polarisations differ much, a real film or powder can be far from their mean, depending on its grains' size and orientation. For the second polarisation, ε₁ is negative, and a flat face would reflect 64% of the light, so the coefficient says how fast light dies away inside the crystal, and not how much of a beam is absorbed. Strong transitions at lower photon energies push at least one polarisation's ε₁ near or below zero there. Local fields and those transitions' lifetimes would move and weaken that resonance, so the values at this wavelength are only rough.", "Sunlight (AM1.5G) offers 46.9 mA/cm² above the band gap of 1.02 eV, of which a film 500 nm thick on a mirror, with no reflection at its front, absorbs 39.9 by direct transitions. With only the radiative loss of a perfect absorber with that gap, a film's efficiency would be 26.8%.", "At photon energies where a polarisation has a negative ε₁ and an ε₂ under 0.05, it reflects light and hardly absorbs it, so its k counts as zero in the absorption, the onsets and the efficiency. That holds for a uniform film, and for these smeared lines, which have no far tails. Lines with tails could absorb much of that light, and so could a film of very fine grains, unless all three ε₁ are negative. Counting that k would raise the efficiency from 26.8 to 29.3%.", "The order of its spins splits polarisations that the given structure makes alike, so the spread of the onsets is unsure, and the birefringence may owe something to that order.", "The remaining notes are on the crystal's structure and ground state.", "In its magnetic order, a distortion strains the crystal by up to 2.0% and shifts atoms by up to 0.05 Å, which is averaged out in the structure that is given.", "Without a U, the gap in r²SCAN of a compound with moments on an open d shell can be several times too narrow."]}, "run_times": {"this_property": ["HSE06 single point with band energies (30 atoms, 16 k-points, bands at 6 k-points, spin-polarised): 71 s on 32 vCPUs (Intel Xeon).", "r²SCAN single point with independent-particle optics (30 atoms, 72 k-points, 36-point k-mesh for the optics, 250 bands, k·p interpolation between the k-points, spin-polarised): 87 s on 16 vCPUs (Intel Xeon).", "r²SCAN single point with independent-particle optics (30 atoms, 72 k-points, 1 k-point for the optics, 42 empty bands, spin-polarised): 96 s on 16 vCPUs (Intel Xeon).", "Together these used 87 vCPU-minutes."]}}